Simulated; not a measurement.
{"formula": "IrV2S6", "space_group": "P-1", "property": "refractive index and optical absorption", "method": {"name": "r²SCAN+rVV10 by independent particles, moved to HSE06's gap, without excitons, local fields, phonons or spin–orbit coupling", "program": "dft", "known_error": "We have no test on magnets, and in our tests on 54 other crystals with direct gaps over 1.2 eV, it missed the refractive index measured below the gap by 3% on average."}, "notes": ["In a magnet one shift for all transitions is crude, and those within an ion's own shell, which colour many such crystals, are missing. Local fields would lower the index and the absorption most for light polarised perpendicular to its layers. In our tests on four layered semiconductors, that index less the one within the layers was 0.2 to 0.6 too high, so a large birefringence may be half the real one, and a small one many times too small or of the wrong sign. If p, d or f levels of Ir form a band edge, spin–orbit coupling mixes them, which can brighten a weak or forbidden transition, though not one that parity forbids.", "HSE06 can open a false gap in a magnetic chalcogenide, pnictide or intermetallic compound of V, Cr, Fe, Co or Ni that is really a metal, or make a real gap far too wide: in one of our tests three times the measured one.", "The onsets share the error of HSE06's gap. In our tests on 44 magnetic insulators of 3d metals, HSE06 missed the measured gap, mostly an edge of absorption, by 0.7 eV on average, and was usually too wide.", "Coordinates of k are in the reciprocal axes of the conventional cell.", "The remaining notes are on the crystal's structure and ground state.", "Without a U, the gap in r²SCAN+rVV10 of a compound with moments on an open d shell can be several times too narrow.", "r²SCAN+rVV10 can choose the wrong magnetic order, or give one to a crystal that really has none."], "structure": {"cell": {"a": 6.743, "b": 7.71, "c": 7.74, "alpha": 65.91, "beta": 77.1, "gamma": 64.33}, "sites": [["Ir", "2i", 0.2434, 0.0136, 0.4773], ["V", "2i", 0.0782, 0.7005, 0.7991], ["V", "2i", 0.3597, 0.3344, 0.1651], ["S", "2i", 0.032, 0.576, 0.1667], ["S", "2i", 0.1244, 0.7551, 0.4912], ["S", "2i", 0.2377, 0.9055, 0.8162], ["S", "2i", 0.2795, 0.0838, 0.1477], ["S", "2i", 0.3912, 0.2338, 0.489], ["S", "2i", 0.4535, 0.4425, 0.8447]], "relaxed_in": "r²SCAN+rVV10", "starting_structure": "a calculated one from the Alexandria database"}, "values": {"refractive_index_at_long_wavelengths": 3.6, "electronic_permittivity": 13.0, "refractive_index_at_589_nm": 4.0, "refractive_index_at_589_nm_by_polarisation": {"at 35° from b": 3.24, "at 28° from a": 4.26, "at 53° from c": 4.41}, "birefringence_at_long_wavelengths": 0.917, "birefringence_at_589_nm": 1.174, "abbe_number": null, "onset_of_direct_absorption_at_1_per_μm_eV": 1.33, "onset_above_band_gap_eV": 0.07, "onset_of_direct_absorption_at_10_per_μm_eV": 1.52, "direct_absorption_at_589_nm_per_μm": 24, "efficiency_of_an_ideal_solar_cell_0.5_μm_thick_by_direct_absorption_percent": 31.4}, "ground_state": {"method": "r²SCAN+rVV10", "program": "dft", "energy_above_hull_meV_per_atom": 61, "magnetic_order": "antiferromagnetic", "kind_of_order_is_decided_in_this_method": false}, "notes_on_the_results": {"notes": ["Every transition is moved up by 0.56 eV, which makes the least direct gap 1.31 eV, as in HSE06. The band gap in HSE06 is 1.27 eV, and without phonons nothing is absorbed between the two.", "The transition across r²SCAN+rVV10's least direct gap, at the zone-boundary point k = (0, 0, 0.5), is weak: its Kane energy 2|p|²/m is 0.04 eV, as a mean over polarisations. The first transition at that point whose mean Kane energy is 1 eV or more lies 1.90 eV higher.", "The polarisations' onsets lie close together: their spread, from where one reaches 1 per μm to where all do, is 0.05 eV.", "Up to 8 eV, the mean ε₂, smoothed by 0.1 eV, has peaks of 9.5 at 1.6 eV and 13 at 4.4 eV.", "Light of 589 nm lies above the direct gap, so the index there is the real part of a complex one, which we haven't tested and which can change fast with the wavelength. The mean index doesn't rise from 656 nm to 486, where it is 3.85 and 3.57, so it has no Abbe number.", "Sunlight (AM1.5G) offers 36.8 mA/cm² above the band gap of 1.27 eV, of which a film 500 nm thick on a mirror, with no reflection at its front, absorbs 35.1. With only the radiative loss of a perfect absorber with that gap, a film's efficiency would be 31.4%.", "The remaining notes are on the crystal's structure and ground state.", "The crystal's relaxation began in space group C2/m with 9 atoms in the primitive cell, and didn't keep that symmetry.", "Against the structure on which the magnetic orders were first compared, the lowest one's relaxation shifts atoms by up to 0.41 Å."]}, "run_times": {"this_property": ["HSE06 single point with band energies (18 atoms, 3×3×3 k-mesh, bands at 8 k-points, spin-polarised): 1.7 min on 16 vCPUs (AMD EPYC).", "r²SCAN+rVV10 single point with independent-particle optics (18 atoms, 120 k-points, 175 bands, k·p interpolation between the k-points, spin-polarised): 2.3 min on 16 vCPUs (AMD EPYC).", "r²SCAN+rVV10 single point with independent-particle optics (18 atoms, 120 k-points, 1 k-point for the optics, 55 empty bands, spin-polarised): 3.0 min on 16 vCPUs (AMD EPYC).", "Together these used 1.9 vCPU-hours."]}}